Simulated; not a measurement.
{"material": "amorphous Al₀.₈Mg₀.₂O₁.₄ on 4H-SiC", "family": "amorphous insulators on GaN and silicon carbide", "design": {"channel": "4H-SiC", "host": "Al", "guest": "Mg", "share": 0.2, "nitrogen": 0}, "what": "one cell of amorphous Al₀.₈Mg₀.₂O₁.₄", "formula": "Al40Mg10O70", "method": "Quenched from the melt with the learned potential PET-MAD, which also gave the vibrations, and relaxed with its cell in r²SCAN (our DFT code). The gap with vibrations is from one snapshot, so its difference from the gap at rest is noisy. A gap is at Γ. It passes over one filled level for every 20 anions, and up to as many empty ones that are spread over fewer than ten atoms. Our DFT code is version 0.2.0, and VASP is version 6.6.1, in our patched build r10. PET-MAD gives forces in two ways, as the gradient of its energy and by a quicker direct prediction, which needn't agree with it. This cell was quenched with the gradient, and the glasses in the method's own check against measurements with the direct forces. The optical permittivity is from r²SCAN in VASP.", "check_against_measurements": {"summary": "Barriers for holes were compared with 18 photoemission values from three groups, mostly of simple oxides on GaN. A change of insulator within one group's values was 0.63 eV off, against 1.03 eV for predicting no change, but among the metal oxides alone it was hardly better than predicting no change. Barriers for electrons failed the same check (1.6 eV off, no better than no change), and oxynitrides, the interface's own dipole and the other properties are unchecked.", "properties": {"barrier for holes": {"bar": "missed, with an error in a change of 0.63 eV, where 0.5 was allowed and predicting no change gives 1.03", "least_change_taken_as_resolved": "0.65 eV"}}, "failed": {"barrier for electrons": "an error in a change of 1.63 eV, against a bar of 0.50 and 1.60 for predicting no change"}}, "known_limit": "Against 12 measured cases on GaN and SiC, ten of this method's conduction edges were within about 0.8 eV, as often high as low. MgO's was about 3 eV too low, and that of an oxide of Al and Ti 1.5 eV too high. So a change in the barrier for electrons between insulators was no better than predicting none.", "caveats": ["By our own rule, a cell is partly crystallised if its cations' strongest Bragg peak is over half a perfect crystal's. Glassy ones have 0.15 to 0.4 of it, and some lie between.", "The hybrid's gaps of these glasses can miss those of real films by about 2 eV either way. Silica's is 9.9 eV against a measured 8.9 (Afanas'ev and Stesmans, 2000), and MgO's barriers on GaN are 2.3 eV for holes and 0.1 for electrons, against a measured 1.2 and 2.8 (Supardan and colleagues, 2019)."], "quench_ps": 14.1, "partly_crystallised": false, "density_g_cm3": 2.885, "optical_permittivity_zz": 2.649, "gap_ev": {"r2scan": 4.004, "hse06": 5.085, "dielectric_dependent_pbe0": 7.085, "dielectric_dependent_pbe0_with_vibrations": 6.786}, "cations": {"Al": {"anions_around": 4.35, "median_bond_angstrom": 1.791}, "Mg": {"anions_around": 4.5, "median_bond_angstrom": 2.03}}, "largest_force_left_ev_angstrom": 0.046, "structure_from_learned_potential": {"lattice_angstrom": [[11.212, 0.0, 0.0], [0.0, 11.212, 0.0], [0.0, 0.0, 11.212]], "sites_fractional": [["O", 0.048, 0.1083, 0.0876], ["O", 0.8671, 0.4605, 0.2712], ["O", 0.589, 0.2035, 0.2074], ["O", 0.2543, 0.8553, 0.7307], ["O", 0.8487, 0.7448, 0.8193], ["O", 0.9537, 0.5373, 0.0372], ["O", 0.6812, 0.5926, 0.4316], ["Al", 0.1954, 0.916, 0.4001], ["Mg", 0.6667, 0.4954, 0.7311], ["Mg", 0.9733, 0.2491, 0.0169], ["O", 0.004, 0.7826, 0.0693], ["O", 0.8554, 0.89, 0.4287], ["O", 0.7133, 0.5523, 0.1575], ["O", 0.0581, 0.1751, 0.8727], ["Al", 0.4043, 0.3958, 0.679], ["O", 0.7635, 0.1022, 0.4832], ["Al", 0.479, 0.1226, 0.7335], ["Al", 0.8332, 0.0316, 0.3408], ["Mg", 0.1944, 0.3125, 0.8951], ["Mg", 0.5483, 0.7819, 0.9944], ["O", 0.1718, 0.9676, 0.2483], ["Al", 0.7329, 0.2178, 0.1475], ["Al", 0.106, 0.5152, 0.0284], ["Al", 0.0963, 0.0379, 0.9554], ["Al", 0.842, 0.4668, 0.1145], ["Mg", 0.0834, 0.8339, 0.6926], ["Al", 0.8128, 0.2499, 0.426], ["O", 0.4918, 0.4753, 0.5499], ["O", 0.8473, 0.5104, 0.6899], ["Al", 0.1652, 0.5346, 0.7437], ["Al", 0.1694, 0.2965, 0.6331], ["Al", 0.9408, 0.8182, 0.9269], ["O", 0.873, 0.2539, 0.7005], ["O", 0.9218, 0.3585, 0.4815], ["Mg", 0.5918, 0.1738, 0.526], ["Mg", 0.3716, 0.878, 0.6013], ["Al", 0.8821, 0.8462, 0.148], ["O", 0.8242, 0.8886, 0.0097], ["O", 0.2943, 0.5337, 0.6503], ["O", 0.337, 0.8677, 0.4293], ["Al", 0.0507, 0.077, 0.2464], ["O", 0.6952, 0.3478, 0.8328], ["Al", 0.9707, 0.4768, 0.3845], ["O", 0.6427, 0.8788, 0.8689], ["O", 0.6356, 0.1274, 0.6982], ["Al", 0.7083, 0.794, 0.7526], ["O", 0.4931, 0.2128, 0.8763], ["O", 0.2729, 0.3207, 0.7447], ["O", 0.1115, 0.3573, 0.0625], ["Al", 0.5647, 0.5016, 0.1472], ["Al", 0.2111, 0.2597, 0.1354], ["O", 0.0845, 0.1675, 0.642], ["Al", 0.2047, 0.3235, 0.3546], ["Al", 0.8063, 0.9637, 0.56], ["O", 0.089, 0.895, 0.5173], ["O", 0.4652, 0.7282, 0.5765], ["O", 0.8219, 0.3179, 0.0672], ["O", 0.2778, 0.2064, 0.006], ["Al", 0.9233, 0.387, 0.6389], ["O", 0.1307, 0.2174, 0.2656], ["O", 0.0274, 0.9291, 0.8577], ["Al", 0.9623, 0.1258, 0.7494], ["Al", 0.5851, 0.0416, 0.1624], ["O", 0.5647, 0.7785, 0.3741], ["O", 0.5745, 0.8769, 0.1343], ["O", 0.4481, 0.249, 0.6288], ["O", 0.7853, 0.7568, 0.2365], ["Al", 0.5996, 0.4543, 0.4366], ["Al", 0.9764, 0.7795, 0.4504], ["O", 0.8208, 0.1928, 0.2774], ["O", 0.203, 0.6126, 0.1183], ["O", 0.2187, 0.0654, 0.4709], ["O", 0.9234, 0.6283, 0.3987], ["O", 0.2245, 0.9538, 0.9922], ["Al", 0.4731, 0.2813, 0.2769], ["O", 0.4972, 0.4545, 0.7919], ["O", 0.6935, 0.0906, 0.0526], ["Al", 0.4034, 0.1239, 0.9677], ["O", 0.3759, 0.775, 0.9554], ["Al", 0.6534, 0.841, 0.2642], ["O", 0.5474, 0.3875, 0.0481], ["O", 0.6844, 0.9921, 0.2841], ["Al", 0.6201, 0.7244, 0.5357], ["O", 0.4296, 0.0395, 0.6029], ["O", 0.4034, 0.0194, 0.847], ["O", 0.4381, 0.0622, 0.1065], ["Mg", 0.316, 0.9539, 0.1472], ["O", 0.9257, 0.9714, 0.2234], ["Al", 0.3441, 0.6826, 0.0803], ["O", 0.1075, 0.7608, 0.3436], ["O", 0.9378, 0.752, 0.6003], ["Al", 0.0634, 0.0563, 0.5299], ["O", 0.8227, 0.0964, 0.8513], ["Al", 0.9186, 0.6484, 0.7106], ["O", 0.5364, 0.4304, 0.2921], ["O", 0.0751, 0.4208, 0.663], ["O", 0.9842, 0.0936, 0.3982], ["O", 0.3487, 0.6194, 0.3927], ["O", 0.3303, 0.785, 0.2043], ["O", 0.1231, 0.459, 0.3554], ["O", 0.6936, 0.8645, 0.6088], ["Al", 0.5525, 0.3556, 0.8997], ["Al", 0.3513, 0.1506, 0.5126], ["Al", 0.3893, 0.5968, 0.5438], ["Al", 0.7395, 0.2117, 0.7752], ["O", 0.6806, 0.3247, 0.4708], ["Al", 0.7372, 0.9939, 0.9371], ["O", 0.3208, 0.3231, 0.2384], ["O", 0.9322, 0.0118, 0.6409], ["Mg", 0.135, 0.8007, 0.1761], ["O", 0.4559, 0.1872, 0.4003], ["O", 0.1801, 0.4918, 0.8923], ["Mg", 0.1973, 0.6087, 0.3102], ["Al", 0.7875, 0.6066, 0.3056], ["Al", 0.3097, 0.8912, 0.8699], ["O", 0.0693, 0.6569, 0.7574], ["O", 0.6609, 0.6619, 0.6852], ["Al", 0.408, 0.7599, 0.3484], ["O", 0.2504, 0.2918, 0.4991], ["O", 0.4872, 0.6276, 0.0983]]}, "structure_after_r2scan": {"lattice_angstrom": [[11.336, -0.189, -0.002], [-0.189, 11.11, -0.14], [-0.002, -0.14, 11.165]], "sites_fractional": [["O", 0.0666, 0.113, 0.0897], ["O", 0.86, 0.4551, 0.2705], ["O", 0.5933, 0.2039, 0.2108], ["O", 0.258, 0.8477, 0.7278], ["O", 0.8483, 0.7457, 0.8164], ["O", 0.9545, 0.5284, 0.0386], ["O", 0.6783, 0.5937, 0.4286], ["Al", 0.1961, 0.9176, 0.4027], ["Mg", 0.6711, 0.4931, 0.7315], ["Mg", 0.9744, 0.2448, 0.0174], ["O", 0.0009, 0.7808, 0.0677], ["O", 0.8564, 0.8894, 0.429], ["O", 0.7114, 0.5457, 0.1544], ["O", 0.0593, 0.1747, 0.873], ["Al", 0.4043, 0.3993, 0.6793], ["O", 0.7649, 0.1043, 0.4847], ["Al", 0.4802, 0.123, 0.7322], ["Al", 0.8363, 0.0323, 0.3409], ["Mg", 0.2002, 0.3156, 0.8971], ["Mg", 0.5452, 0.7798, 0.9912], ["O", 0.1734, 0.969, 0.2503], ["Al", 0.7361, 0.2132, 0.1517], ["Al", 0.1051, 0.5124, 0.0311], ["Al", 0.1093, 0.0415, 0.9523], ["Al", 0.8389, 0.4613, 0.1129], ["Mg", 0.0885, 0.8338, 0.6921], ["Al", 0.8052, 0.2549, 0.4273], ["O", 0.4843, 0.476, 0.5466], ["O", 0.8481, 0.509, 0.6933], ["Al", 0.1665, 0.5433, 0.7496], ["Al", 0.1704, 0.3057, 0.6306], ["Al", 0.9452, 0.8194, 0.9242], ["O", 0.8743, 0.2576, 0.7065], ["O", 0.9177, 0.3625, 0.4825], ["Mg", 0.5885, 0.169, 0.5246], ["Mg", 0.3759, 0.8782, 0.6019], ["Al", 0.8804, 0.8452, 0.1445], ["O", 0.8299, 0.8913, 0.0056], ["O", 0.2948, 0.5413, 0.6563], ["O", 0.3349, 0.8689, 0.4313], ["Al", 0.0536, 0.0758, 0.2503], ["O", 0.695, 0.3508, 0.8387], ["Al", 0.9669, 0.4774, 0.3807], ["O", 0.6444, 0.8734, 0.8684], ["O", 0.6352, 0.132, 0.6986], ["Al", 0.7099, 0.7902, 0.7504], ["O", 0.488, 0.2134, 0.874], ["O", 0.2727, 0.3255, 0.744], ["O", 0.1152, 0.3548, 0.0619], ["Al", 0.5603, 0.5003, 0.1484], ["Al", 0.1996, 0.2455, 0.1328], ["O", 0.0813, 0.1769, 0.6409], ["Al", 0.2064, 0.3298, 0.353], ["Al", 0.806, 0.9671, 0.5593], ["O", 0.0889, 0.8986, 0.5198], ["O", 0.4679, 0.7307, 0.5754], ["O", 0.8233, 0.3094, 0.0658], ["O", 0.2732, 0.1964, 0.0006], ["Al", 0.9264, 0.3886, 0.6408], ["O", 0.1232, 0.2225, 0.2711], ["O", 0.0349, 0.9294, 0.8563], ["Al", 0.9617, 0.1307, 0.7498], ["Al", 0.5846, 0.0397, 0.1632], ["O", 0.5628, 0.7784, 0.3721], ["O", 0.571, 0.8756, 0.1335], ["O", 0.4458, 0.2506, 0.6298], ["O", 0.7808, 0.7562, 0.2314], ["Al", 0.5942, 0.4534, 0.4366], ["Al", 0.9761, 0.7813, 0.4498], ["O", 0.8235, 0.193, 0.2808], ["O", 0.1996, 0.6152, 0.1219], ["O", 0.2196, 0.07, 0.4756], ["O", 0.9211, 0.6308, 0.3902], ["O", 0.2281, 0.9484, 0.9912], ["Al", 0.4696, 0.2767, 0.2707], ["O", 0.5024, 0.4557, 0.7912], ["O", 0.6928, 0.0862, 0.0536], ["Al", 0.4026, 0.1213, 0.9667], ["O", 0.3741, 0.7677, 0.9549], ["Al", 0.6516, 0.8391, 0.2611], ["O", 0.5353, 0.3841, 0.0488], ["O", 0.6872, 0.9918, 0.2833], ["Al", 0.6199, 0.7228, 0.5333], ["O", 0.4348, 0.0411, 0.5969], ["O", 0.4069, 0.0126, 0.845], ["O", 0.4396, 0.0641, 0.1062], ["Mg", 0.3162, 0.9547, 0.1493], ["O", 0.9254, 0.9757, 0.2183], ["Al", 0.3439, 0.6799, 0.083], ["O", 0.1071, 0.7643, 0.3438], ["O", 0.9497, 0.7424, 0.5983], ["Al", 0.0637, 0.0594, 0.5314], ["O", 0.8222, 0.098, 0.8522], ["Al", 0.9224, 0.6478, 0.713], ["O", 0.5317, 0.4294, 0.2919], ["O", 0.0768, 0.428, 0.6637], ["O", 0.9866, 0.0895, 0.3997], ["O", 0.344, 0.6207, 0.3938], ["O", 0.3322, 0.787, 0.2059], ["O", 0.1189, 0.4615, 0.3558], ["O", 0.6974, 0.8626, 0.6085], ["Al", 0.5509, 0.357, 0.8994], ["Al", 0.3529, 0.1558, 0.5134], ["Al", 0.3868, 0.5981, 0.5443], ["Al", 0.7412, 0.2142, 0.7803], ["O", 0.6755, 0.327, 0.4732], ["Al", 0.7392, 0.9914, 0.9371], ["O", 0.3182, 0.3134, 0.2339], ["O", 0.9311, 0.0133, 0.642], ["Mg", 0.1332, 0.7975, 0.1734], ["O", 0.454, 0.1868, 0.397], ["O", 0.1821, 0.4958, 0.8958], ["Mg", 0.1936, 0.6132, 0.3128], ["Al", 0.7845, 0.6056, 0.3028], ["Al", 0.3118, 0.8829, 0.8694], ["O", 0.0684, 0.6615, 0.7702], ["O", 0.6598, 0.6571, 0.68], ["Al", 0.4072, 0.7619, 0.3499], ["O", 0.2536, 0.3021, 0.498], ["O", 0.4843, 0.6256, 0.1021]]}, "run_times": ["r²SCAN and HSE06 on the channel's crystal in our DFT code (8 atoms): 8 s on 16 vCPUs (Intel Xeon).", "melt and quench of the insulator on the channel with PET-MAD, 10 runs (300 atoms): 950 to 1,777 s each on 16 vCPUs (AMD EPYC, Intel Xeon).", "r²SCAN relaxation of the stack in our DFT code, 10 runs (396 atoms): 153 to 339 s each on 16 vCPUs (Intel Xeon).", "melt, quench and vibrations of the glass with PET-MAD, on its energy's gradient, 6 runs (120 atoms): 5,809 to 6,019 s each on 4 vCPUs (AMD EPYC).", "r²SCAN relaxation of the glass in our DFT code, 6 runs (120 atoms): 62 to 354 s each on 16 vCPUs (AMD EPYC, Intel Xeon).", "levels of the glass in our DFT code, once with HSE06 and twice with dielectric-dependent PBE0, 6 runs (120 atoms): 157 to 385 s each on 16 vCPUs (AMD EPYC, Intel Xeon)."]}